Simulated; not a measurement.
{"formula": "C6H4BO2Br", "space_group": "C2/c", "property": "spin–orbit splittings at the band edges", "method": {"name": "r²SCAN with spin–orbit coupling", "program": "dft", "known_error": "In our tests on 11 semiconductors with no atom heavier than tellurium, r²SCAN's split-off energies were typically 5% under the measured ones (in Carrier and Wei, arXiv:cond-mat/0403409), while its gaps are usually too narrow, and its spin splittings have had only one test against measurement (Sakano et al., arXiv:1205.3005)."}, "notes": ["The bands, and so the gap, were made self-consistent with spin–orbit coupling, with no atom moved.", "The crystal has an inversion, which with time reversal keeps every level twofold, so no band's spins are split.", "Coordinates of k are in the reciprocal axes of the conventional cell.", "The remaining notes are on the crystal's structure and ground state.", "In a crystal of molecules, the gap in r²SCAN+rVV10 was typically 35 to 45% narrower than by G₀W₀ in our tests."], "structure": {"cell": {"a": 10.611, "b": 9.956, "c": 7.048, "beta": 120.48}, "sites": [["C", "8f", 0.0704, 0.0115, 0.2665], ["C", "8f", 0.0703, 0.2252, 0.7655], ["C", "8f", 0.1443, 0.1055, 0.7826], ["H", "8f", 0.1252, 0.3192, 0.7775], ["H", "8f", 0.2534, 0.1048, 0.8063], ["B", "4e", 0, 0.2185, 0.25], ["O", "8f", 0.1167, 0.1425, 0.2781], ["Br", "4e", 0, 0.4093, 0.25]], "relaxed_in": "r²SCAN+rVV10", "starting_structure": "a measured one from the Crystallography Open Database"}, "values": {"r²SCAN_gap_without_the_coupling_eV": 3.83, "r²SCAN_gap_with_the_coupling_eV": 3.83, "valence_top_at": "Γ", "conduction_bottom_at": "near k = (0.5, 0, −0.37)", "valence_spin_splitting_meV": 0, "valence_spin_splitting_coefficient_α_eV_Å": 0, "conduction_spin_splitting_meV": 0, "conduction_spin_splitting_coefficient_α_eV_Å": 0}, "ground_state": {"method": "r²SCAN+rVV10", "program": "dft", "energy_above_hull_meV_per_atom": 245, "magnetic_order": "none"}, "notes_on_the_results": {"notes": ["Without the coupling, neither edge is a threefold level that lies clear of the other bands, so no split-off energy is given.", "The remaining notes are on the crystal's structure and ground state.", "Its volume ends 5% smaller than in the measured structure from which it began. The calculation leaves out thermal and zero-point expansion."]}, "run_times": {"this_property": ["r²SCAN single point (28 atoms, 36 k-points): 10 s on 4 vCPUs (Intel Xeon).", "r²SCAN single point (28 atoms, 120 k-points): 8 s on 16 vCPUs (AMD EPYC).", "r²SCAN single point with band energies, 3 runs (28 atoms, 36 k-points): from 4 s (bands at 15 k-points) to 11 s (bands at 89 k-points) on 16 vCPUs (AMD EPYC), summing to 20 s.", "r²SCAN+SOC single point with band energies (28 atoms, 36 k-points, with a search for the band edges over many further k-points): 15 s on 16 vCPUs (AMD EPYC).", "Together these used 12 vCPU-minutes."]}}